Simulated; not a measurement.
{"formula": "ZrTiO4", "space_group": "P2_1/c", "property": "band gap under pressure", "method": {"name": "r²SCAN, from cells of slightly less and more volume with the shape and atoms relaxed, at 0 K", "program": "dft", "known_error": "In our tests of r²SCAN on nine mostly stiff crystals without moments, the gap's dE/d ln V was on average 1.0 eV from the measured one and its dE/dP 7 meV per GPa, though a soft crystal's error per GPa can be many times that."}, "notes": ["The remaining notes are on the crystal's structure and ground state.", "The gap in r²SCAN is typically 20 to 30% too narrow, by our tests."], "caution": "Some of these results are doubtful; see the notes after them.", "structure": {"cell": {"a": 5.624, "b": 4.755, "c": 5.64, "beta": 112.87}, "sites": [["Zr", "2a", 0, 0, 0], ["Ti", "2d", 0.5, 0, 0.5], ["O", "4e", 0.164, 0.1786, 0.3649], ["O", "4e", 0.362, 0.7043, 0.6686]], "relaxed_in": "r²SCAN", "starting_structure": "a calculated one from the Alexandria database"}, "values": {"gap_slope_with_pressure_meV_per_GPa": null, "gap_slope_with_log_volume_eV": null, "least_direct_gap_slope_with_log_volume_eV": null, "hydrostatic_bulk_modulus_GPa": 213}, "measured": ["Measured on ZrTiO4 (columbite-type (alpha-PbO2), disordered cations, Pbcn): bulk modulus 144 GPa (ceramic, 300 K, high-pressure x-ray diffraction)."], "ground_state": {"method": "r²SCAN", "program": "dft", "energy_above_hull_meV_per_atom": 60, "band_gap_eV": 2.55, "magnetic_order": "none"}, "notes_on_the_results": {"notes": ["With 2% less and more volume (steps of 0.02 in ln V), and the shape and atoms relaxed, the pressure changes by +4.44 and −4.06 GPa, which is a bulk modulus of 213 GPa. Each 1% of volume changes a by 0.40%, b by 0.34% and c by 0.39%, and the angles too.", "The r²SCAN gap changes by +46 meV when squeezed and by −35 meV when stretched. Those make no single slope. The squeezed side alone gives a dE/d ln V of −2.32 eV and the stretched side −1.75, and neither counts as a result.", "The least direct gap changes by +46 meV when squeezed and by −35 meV when stretched. Those make no single slope. The squeezed side alone gives a dE/d ln V of −2.32 eV and the stretched side −1.75, and neither counts as a result.", "The remaining notes are on the crystal's structure and ground state.", "Another structure of this formula, one from Alexandria in space group P2/c, lies 55 meV per atom below the crystal."]}, "run_times": {"this_property": ["r²SCAN relaxation in a fixed cell, 9 runs (12 atoms, 256 k-points): from 10 s (3 steps) to 60 s (5 steps) on 16 vCPUs, summing to 3.8 min.", "r²SCAN single point with band energies, 3 runs (12 atoms, 64 k-points): from 8 s to 9 s (both of those: bands at 73 k-points) on 4 vCPUs (AMD EPYC), summing to 26 s.", "Together these used 62 vCPU-minutes."]}}